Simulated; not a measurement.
{"material": "PtO₂ on In₂Se₃-tet", "family": "stacked monolayers of unlike semiconductors", "design": {"first": "In2Se3-tet", "second": "PtO2"}, "what": "The band offsets of one monolayer on another. The barrier for an electron is the second sheet's conduction edge less the first's, and for a hole the first's valence edge less the second's. Where a sheet's two faces are of different elements, the one named last faces the other sheet. A polar sheet's free structure may be given either way up. No sheet's stability was tested. Structures are Cartesian, in Å.", "method": "The programs are VASP 6.6.1 (our patched build r9) and our DFT code, both without spin polarisation. Each free sheet is relaxed in r²SCAN+rVV10 in VASP, within its structure type, after a rough relaxation in PBEsol. Its band edges against the vacuum are from HSE06 in VASP, plus a shift by spin–orbit coupling. Its r²SCAN edges, which are given for comparison, are also VASP's, without the coupling. For In₂Se₃-tet, the spin–orbit shift is from r²SCAN in VASP. The rise in the vacuum level across In₂Se₃-tet is from HSE06 in VASP, without the coupling. The free sheet of PtO₂ has VASP's harder PAW datasets O_h and Pt_sv_GW, in our patched build r10, with cutoffs of 1,100 eV for its relaxation and 800 eV for its bands. For PtO₂, the spin–orbit shift is from r²SCAN in VASP. A slightly strained common cell gives the spacing, the binding and the dipole that joining makes, which is added to the offsets. The cell is fitted to PtO₂ as relaxed with VASP's standard PAW datasets O and Pt, which VASP also uses for the stack. The stack is relaxed in r²SCAN+rVV10 in VASP, with no dipole correction, and then in our DFT code, with a dipole correction, to forces of 0.03 eV/Å. Its binding and dipole are from single points in r²SCAN+rVV10 in our DFT code, with a dipole correction and without spin–orbit coupling. The common cell stands for a twisted or incommensurate stack, on which the spacing and binding depend. The sheets' mixing of states and screening of each other are left out, as are excitons, and an alloy is one ordered cell. The check against measurements used only VASP, with spin–orbit shifts from r²SCAN, so the steps in our DFT code and the harder datasets are untested against measurement.", "check_against_measurements": {"summary": "No barrier for electrons was scored against a measurement in this family. Five between dichalcogenides of Mo, W or Pt were missed by 0.07 eV on average (Baranowski 2017, Li 2021, Catanzaro 2023, Zhao 2024, Zhang 2025). The one that was found for another sheet, from MoS₂ into BN, is converted from two measurements for holes that disagree (Xing 2020, Huberich 2026), and the calculation is 1.3 eV under their mean. The barrier for holes failed its check, mostly through doubtful measurements that it missed by up to 2.8 eV, as from WSe₂ into SnS₂ (Zribi 2019). It was 0.4 to 0.5 eV too small into BN from three dichalcogenides (Ulstrup 2019, Sushko 2020, Magorrian 2022), and 0.4 too large from MoSe₂ into PbI₂ (Xiao 2020). From WS₂ into GaS it is 0.97 eV, against 0.58 for stoichiometric GaS and 0.92 for a sulphur-poor film (Lu 2021). The least change below is a guess from those misses. No binding energy was checked.", "properties": {"barrier for electrons": {"bar": "unchecked", "least_change_taken_as_resolved": "0.6 eV"}}, "failed": {"barrier for holes": "an error in a change of 1.12 eV, against a bar of 0.35 and 1.07 for predicting no change, mostly through three doubtful measurements among nine"}}, "first": {"name": "In2Se3-tet", "formula": "In2Se3", "structure_type": "the polar α form, whose octahedral In is nearer the other sheet for oct, and whose tetrahedral In for tet", "edges_against_the_facing_vacuum_eV": {"r2SCAN": {"valence": -5.31, "conduction": -4.104}, "HSE06": {"valence": -5.556, "conduction": -3.999}, "HSE06_with_spin_orbit_shift": {"valence": -5.501, "conduction": -3.997}}, "edges_in_this_cell's_zone": ["Γ", "Γ"], "gap_eV": 1.504, "least_direct_gap_eV": 1.504, "vacuum_rise_from_far_to_facing_side_eV": -1.433, "before_relaxing": {"symbols": ["Se", "In", "Se", "In", "Se"], "cell": [[4.0348, 0.0, 0.0], [-2.0174, 3.494239, 0.0], [0.0, 0.0, 20.217328]], "positions": [[0.0, 0.0, 7.0], [0.0, 2.329493, 8.199109], [0.0, 2.329493, 10.819109], [2.0174, 1.164746, 12.018218], [0.0, 0.0, 13.217328]]}, "relaxed": {"symbols": ["Se", "In", "Se", "In", "Se"], "cell": [[4.032916, 0.0, 0.0], [-2.016458, 3.492607, 0.0], [0.0, 0.0, 20.744168]], "positions": [[0.0, 0.0, 7.0], [-0.0, 2.328405, 8.237844], [-0.0, 2.328405, 10.748834], [2.016458, 1.164202, 12.42927], [0.0, 0.0, 13.744168]]}}, "second": {"name": "PtO2", "formula": "PtO2", "structure_type": "octahedra, like CdI₂", "edges_against_the_facing_vacuum_eV": {"r2SCAN": {"valence": -7.298, "conduction": -5.162}, "HSE06": {"valence": -8.283, "conduction": -4.818}, "HSE06_with_spin_orbit_shift": {"valence": -8.257, "conduction": -4.794}}, "edges_in_this_cell's_zone": ["0.32 Å⁻¹ from Γ", "0.78 Å⁻¹ from Γ"], "gap_eV": 3.463, "least_direct_gap_eV": 3.886, "vacuum_rise_from_far_to_facing_side_eV": -0.0, "before_relaxing": {"symbols": ["O", "Pt", "O"], "cell": [[2.8886, 0.0, 0.0], [-1.4443, 2.501601, 0.0], [0.0, 0.0, 16.279529]], "positions": [[-0.0, 1.667734, 7.0], [0.0, 0.0, 8.139765], [1.4443, 0.833867, 9.279529]]}, "relaxed": {"symbols": ["O", "Pt", "O"], "cell": [[3.106927, 0.0, 0.0], [-1.553464, 2.690678, 0.0], [0.0, 0.0, 15.89357]], "positions": [[-0.0, 1.793785, 7.0], [-0.0, 0.0, 7.946785], [1.553464, 0.896893, 8.89357]]}}, "alignment": "type II, with electrons in PtO₂ and holes in In₂Se₃-tet, 0.88 eV apart", "barriers_from_first_into_second_eV": {"electron": -0.621, "hole": 2.58}, "stack": {"principal_strains": [[0.0113, 0.0113], [-0.0077, -0.0077]], "spacing_A": 2.997, "rigid_binding_meV_per_A2": 14.63, "rise_of_second_sheet_by_the_dipole_eV": 0.176, "before_relaxing": {"symbols": ["Se", "In", "Se", "In", "Se", "Se", "In", "Se", "In", "Se", "Se", "In", "Se", "In", "Se", "Se", "In", "Se", "In", "Se", "O", "Pt", "O", "O", "Pt", "O", "O", "Pt", "O", "O", "Pt", "O", "O", "Pt", "O", "O", "Pt", "O", "O", "Pt", "O"], "cell": [[8.157091, 0.0, 0.0], [-4.078546, 7.064248, 0.0], [0.0, 0.0, 25.628519]], "positions": [[0.0, 0.0, 13.744168], [-0.0, 2.35475, 12.506324], [-0.0, 2.35475, 9.995334], [2.039273, 1.177374, 8.314898], [0.0, 0.0, 7.0], [-2.039273, 3.532124, 13.744168], [-2.039273, 5.886873, 12.506324], [-2.039273, 5.886873, 9.995334], [-0.0, 4.709498, 8.314898], [-2.039273, 3.532124, 7.0], [4.078546, 0.0, 13.744168], [4.078546, 2.35475, 12.506324], [4.078546, 2.35475, 9.995334], [6.117819, 1.177374, 8.314898], [4.078546, 0.0, 7.0], [2.039273, 3.532124, 13.744168], [2.039273, 5.886873, 12.506324], [2.039273, 5.886873, 9.995334], [4.078546, 4.709498, 8.314898], [2.039273, 3.532124, 7.0], [4.971195, 0.842786, 18.628519], [6.136494, 2.188356, 17.680343], [4.388545, 2.524749, 16.732168], [2.640598, 2.861142, 18.628519], [3.805896, 4.206713, 17.680343], [2.057948, 4.543105, 16.732168], [-2.020597, 6.897855, 18.628519], [3.223247, 1.179178, 17.680343], [1.475299, 1.515571, 16.732168], [0.31, 4.879499, 18.628519], [1.475299, 6.225069, 17.680343], [-0.27265, 6.561462, 16.732168], [-0.272649, 1.851964, 18.628519], [0.892649, 3.197535, 17.680343], [-0.855299, 3.533927, 16.732168], [3.223247, 5.888677, 18.628519], [0.31, 0.17, 17.680343], [6.719143, 0.506392, 16.732168], [5.553845, 3.87032, 18.628519], [-1.437948, 5.215891, 17.680343], [4.971195, 5.552284, 16.732168]]}, "relaxed": {"symbols": ["Se", "In", "Se", "In", "Se", "Se", "In", "Se", "In", "Se", "Se", "In", "Se", "In", "Se", "Se", "In", "Se", "In", "Se", "O", "Pt", "O", "O", "Pt", "O", "O", "Pt", "O", "O", "Pt", "O", "O", "Pt", "O", "O", "Pt", "O", "O", "Pt", "O"], "cell": [[8.157091, 0.0, 0.0], [-4.078546, 7.064248, 0.0], [0.0, 0.0, 25.657219]], "positions": [[0.145963, 0.078654, 13.7234], [0.130732, 2.42845, 12.502253], [0.140591, 2.434109, 9.990715], [2.184711, 1.258422, 8.315321], [0.144901, 0.083422, 7.029701], [-1.912265, 3.618994, 13.698998], [-1.891131, 5.978601, 12.502295], [-1.894855, 5.973012, 9.990842], [0.143145, 4.793031, 8.324748], [-1.894365, 3.621222, 7.030727], [4.23966, 0.091668, 13.696168], [4.222552, 2.435837, 12.477831], [4.222562, 2.436916, 9.970741], [6.26498, 1.263474, 8.316077], [4.226575, 0.081095, 7.030422], [2.183822, 3.591569, 13.697892], [2.194916, 5.956904, 12.502574], [2.187469, 5.967428, 9.991116], [4.219015, 4.79264, 8.319009], [2.1782, 3.616031, 7.030736], [4.829858, 0.772752, 18.620651], [5.99782, 2.108982, 17.65542], [4.250587, 2.446874, 16.690039], [2.51118, 2.783272, 18.620273], [3.670389, 4.128881, 17.655892], [1.914897, 4.473851, 16.711822], [-2.162603, 6.825086, 18.619081], [3.084757, 1.103177, 17.656014], [1.33755, 1.444513, 16.693575], [0.172586, 4.801257, 18.635529], [1.336507, 6.148558, 17.670733], [-0.413902, 6.474591, 16.712478], [-0.412517, 1.768169, 18.61833], [0.756903, 3.120384, 17.669572], [-0.982874, 3.457465, 16.711072], [3.092681, 5.811993, 18.619179], [0.172497, 0.09223, 17.649691], [6.575375, 0.424673, 16.693947], [5.412019, 3.785469, 18.620312], [-1.575756, 5.136226, 17.670279], [-3.316944, 5.471325, 16.694147]]}}, "run_times": ["relaxation in r²SCAN+rVV10, in our DFT code (41 atoms): 104 s on 8 vCPUs (AMD EPYC).", "single point in r²SCAN+rVV10, in our DFT code, 3 runs (20 to 41 atoms): 22 to 49 s each on 8 vCPUs (AMD EPYC)."]}